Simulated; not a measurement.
{"material": "amorphous SiO₂/largely crystalline HfO₂ with an oxide layer of U, at 3.6×10¹⁴ cations/cm²", "family": "thinner and thicker dipole layers between amorphous silica and largely crystalline hafnia", "design": {"dopant": "U", "codopant": null, "share": 50, "cations": 4}, "added_cations_1e14_per_cm2": {"U": 3.63}, "method": "Learned potentials made this structure. NEP89 quenched the two films, and PET-MAD relaxed them, and then, with every mass set to 25 u, melted the middle of the stack at 5000 K, held it at 3200 K for 4.5 ps, cooled it to 1400 K in 9 ps and then to 100 K, and relaxed it. r²SCAN at 500 eV (PAW, Γ point, dipole correction) then relaxed it for up to 12 steps, towards 0.12 eV/Å. Atoms tagged 0 stayed where the potentials put them, and those tagged 2 moved as one body. The undoped stacks' and crystalline oxides' values were calculated beforehand in the DFT code, with the same PAW files. A threshold shift is the vacuum step of a blank, which is the same stack with a layer of HfO₂, less this stack's. The blank's layer has as many cations as this one. What HSE06 adds to the blank is taken from a blank with eight. No cell was tested for whether bonds still join the silica to the hafnia.", "check_against_measurements": "At this dose the method failed its check. With La, Al and Y, mean shifts from the blank were 0.165 V off, where predicting no shift gives 0.166, though the three came out in the measured order. From the stack with no layer, which wasn't the check's zero, they were 0.05 V off. The measured values were interpolated or scaled from other doses, and the other elements and quantities are unchecked at this one. No measured shift was compared for U.", "limits": "There is no silicon channel, gate metal or fixed charge, and the layer was put at the interface by hand. The potentials have no explicit long-range electrostatics. PET-MAD's energies favour large dipoles more than r²SCAN's do, so it probably exaggerates differences between layers. The slab's free faces can set its gap. The melt's height is fixed by an assumed volume for each oxide, which the added thickness mostly repeats.", "note": "This is one small glass. Its step scatters from glass to glass by 0.6 to 1.2 V, depending on the layer, so only the mean of many is a prediction. A state's shares are as the DFT code divides it among the atoms, and another division would give other shares.", "zero_of_the_shifts": "The blank only adds HfO₂ to HfO₂, which should shift nothing, yet its vacuum step lies 0.21 ± 0.05 V from that of the stack with no layer, for an unknown cause. So the zero of these shifts is unsure by about that much, and those from the blank were mostly more negative than the measured ones.", "threshold_shift_of_all_cells_V": {"mean": -0.295, "standard_error": 0.068, "cells": 122, "mean_from_the_stack_with_no_layer": -0.094}, "r2SCAN": {"vacuum_step_hafnia_less_silica_eV": -1.282, "slab_gap_eV": 1.735, "highest_filled_state_shares": {"O": 0.92, "Si": 0.0, "Hf": 0.05, "U": 0.03}, "lowest_empty_state_shares": {"O": 0.1, "Si": 0.0, "Hf": 0.01, "U": 0.9}, "threshold_shift_V": 0.012, "largest_force_left_eV_per_angstrom": 0.116, "dopants": {"U": {"effective_coordination_number": 4.16, "oxygen_bond_angstrom": 2.003, "share_of_its_oxygens_on_Si": 0.45, "share_of_its_oxygens_on_Hf": 0.4}}, "Si_O_Si_bridges": 40, "oxygens_on_one_Si": 16, "O_O_bonds": 0}, "structure_from_the_learned_potentials": {"cell_angstrom": [10.5, 10.5, 28.0], "elements": "O O Si Si O O O O O Si O O O Si Si Si O O Si O Si O O Si O Si O Si O O O O O O O Si Si O Si O Si Si Si O O O Si Si O Si O O O O Si O O Si O O O O O O Si O O O O O Si O Hf O O O O Hf Hf Hf O O O O O Hf O Hf O Hf O O O O Hf Hf O O Hf O O O Hf Hf Hf O O O O Hf O O Hf O O Hf Hf O O O O O O O O Hf O Hf O O O O Hf O O O Hf Hf O Hf O O Hf O O U U O O U U O O O O O O O O O", "tags": "0101110001010011111010110011101101100000001000010100000110111011010100112212122211112121211122221212111212221122211211221221111211121221222112121111111111111111", "positions_angstrom": [[4.548, 9.423, 6.057], [9.682, 3.575, 9.174], [1.286, 8.733, 8.666], [9.483, 4.615, 10.406], [0.936, 0.465, 13.85], [3.684, 0.802, 10.508], [8.358, 1.677, 8.228], [8.595, 7.397, 7.521], [8.01, 4.345, 7.333], [4.082, 6.533, 9.997], [7.079, 8.586, 5.568], [1.177, 1.684, 10.941], [4.397, 6.359, 8.444], [4.321, 5.8, 6.948], [3.992, 8.35, 12.196], [6.76, 9.24, 12.846], [8.941, 8.541, 9.966], [9.955, 9.463, 12.338], [10.472, 9.632, 13.875], [0.946, 1.65, 8.21], [9.358, 7.335, 8.97], [2.76, 8.645, 7.979], [5.963, 1.25, 9.449], [4.606, 4.277, 11.653], [8.089, 6.135, 5.341], [7.242, 4.876, 5.988], [7.553, 10.031, 11.676], [4.458, 1.85, 9.582], [2.615, 9.147, 12.35], [6.336, 0.711, 5.086], [4.28, 8.016, 10.63], [2.552, 6.077, 10.27], [6.229, 2.314, 7.125], [5.11, 9.5, 12.68], [3.008, 4.231, 12.038], [0.662, 1.818, 6.599], [0.393, 9.435, 5.992], [3.767, 2.085, 8.059], [6.037, 2.273, 5.527], [2.039, 2.406, 6.023], [8.977, 3.139, 7.796], [6.831, 1.205, 8.125], [0.578, 0.907, 9.672], [0.237, 0.528, 5.693], [6.647, 10.227, 7.504], [4.456, 2.57, 5.386], [3.451, 2.866, 6.642], [9.024, 9.763, 11.026], [1.895, 8.942, 5.55], [1.866, 5.287, 11.523], [9.952, 2.892, 6.514], [6.951, 3.549, 5.016], [3.434, 4.455, 6.924], [9.718, 8.455, 5.398], [8.378, 7.651, 5.934], [4.718, 3.168, 10.48], [0.462, 4.68, 11.059], [3.227, 8.516, 6.405], [9.555, 0.52, 10.154], [8.328, 4.289, 11.474], [9.413, 0.177, 18.019], [3.613, 6.975, 6.077], [5.525, 4.384, 12.988], [5.09, 5.613, 10.847], [6.135, 9.835, 6.007], [8.968, 5.987, 9.709], [0.512, 7.299, 8.843], [9.158, 3.59, 18.727], [0.296, 9.447, 7.605], [5.799, 5.492, 6.382], [7.62, 3.637, 18.214], [1.32, 9.883, 9.817], [1.44, 0.125, 21.455], [5.275, 8.88, 20.975], [0.404, 4.406, 14.465], [0.072, 0.129, 22.927], [9.272, 7.194, 18.388], [9.277, 1.875, 22.555], [1.44, 7.125, 21.453], [9.277, 8.874, 22.557], [2.86, 3.381, 15.543], [4.24, 8.694, 15.374], [7.372, 5.073, 17.486], [1.265, 8.778, 17.257], [5.32, 7.128, 22.933], [7.876, 6.925, 16.926], [8.132, 0.125, 22.983], [5.145, 5.523, 18.702], [2.552, 1.875, 21.171], [0.044, 5.511, 18.825], [1.177, 3.615, 19.272], [8.738, 1.724, 15.537], [0.073, 7.128, 22.928], [8.132, 3.626, 22.982], [4.025, 8.874, 22.558], [6.689, 7.126, 21.46], [2.645, 6.364, 15.474], [0.025, 5.381, 20.97], [4.725, 0.012, 14.737], [7.8, 1.876, 21.171], [3.296, 5.26, 18.806], [6.609, 0.126, 19.346], [5.35, 1.498, 18.358], [1.44, 3.626, 21.454], [5.775, 8.862, 18.857], [8.132, 7.124, 22.984], [5.321, 0.127, 22.932], [7.801, 5.376, 21.17], [7.026, 7.657, 12.755], [2.522, 3.942, 17.477], [7.803, 8.875, 21.171], [5.321, 3.627, 22.934], [4.024, 5.375, 22.56], [3.055, 0.325, 16.051], [0.899, 5.229, 17.14], [4.025, 1.874, 22.56], [1.93, 1.732, 15.261], [9.236, 6.666, 15.667], [0.026, 8.88, 20.971], [5.274, 5.38, 20.976], [7.194, 2.216, 17.583], [0.072, 3.627, 22.926], [2.88, 3.626, 22.982], [4.22, 7.095, 13.206], [6.413, 6.566, 15.258], [0.099, 1.824, 18.767], [6.358, 3.736, 19.297], [6.69, 0.124, 21.46], [3.803, 2.577, 18.218], [1.113, 0.147, 19.356], [7.196, 8.906, 17.187], [2.88, 0.125, 22.982], [2.453, 0.589, 12.009], [0.025, 1.88, 20.969], [2.554, 8.876, 21.167], [1.076, 2.145, 17.062], [9.276, 5.375, 22.556], [6.688, 3.626, 21.46], [5.274, 1.881, 20.976], [3.173, 9.051, 17.084], [1.116, 7.156, 19.39], [2.879, 7.125, 22.981], [0.08, 8.891, 18.784], [2.552, 5.376, 21.169], [4.222, 10.135, 18.434], [0.467, 6.222, 14.493], [7.991, 0.273, 16.275], [6.512, 7.037, 19.316], [9.325, 6.327, 12.998], [7.542, 5.517, 13.091], [4.485, 6.293, 15.16], [4.515, 7.568, 17.777], [5.677, 0.718, 16.384], [1.614, 6.286, 12.751], [6.779, 10.07, 14.289], [0.707, 8.229, 14.337], [9.325, 9.73, 15.032], [3.481, 1.234, 13.646], [4.716, 4.998, 16.733], [7.902, 4.226, 14.297]]}, "structure_after_r2SCAN": {"cell_angstrom": [10.5, 10.5, 28.0], "elements": "O O Si Si O O O O O Si O O O Si Si Si O O Si O Si O O Si O Si O Si O O O O O O O Si Si O Si O Si Si Si O O O Si Si O Si O O O O Si O O Si O O O O O O Si O O O O O Si O Hf O O O O Hf Hf Hf O O O O O Hf O Hf O Hf O O O O Hf Hf O O Hf O O O Hf Hf Hf O O O O Hf O O Hf O O Hf Hf O O O O O O O O Hf O Hf O O O O Hf O O O Hf Hf O Hf O O Hf O O U U O O U U O O O O O O O O O", "tags": "0101110001010011111010110011101101100000001000010100000110111011010100112212122211112121211122221212111212221122211211221221111211121221222112121111111111111111", "positions_angstrom": [[4.548, 9.423, 6.057], [9.707, 3.574, 9.154], [1.286, 8.733, 8.666], [9.496, 4.591, 10.392], [0.878, 0.439, 13.692], [3.666, 0.727, 10.413], [8.358, 1.677, 8.228], [8.595, 7.397, 7.521], [8.01, 4.345, 7.333], [4.079, 6.486, 9.984], [7.079, 8.586, 5.568], [1.147, 1.714, 10.889], [4.397, 6.359, 8.444], [4.321, 5.8, 6.948], [3.965, 8.342, 12.093], [6.731, 9.278, 12.694], [8.896, 8.541, 9.899], [9.901, 9.409, 12.232], [10.439, 9.594, 13.754], [0.946, 1.65, 8.21], [9.357, 7.319, 8.958], [2.76, 8.645, 7.979], [5.975, 1.268, 9.455], [4.593, 4.241, 11.657], [8.089, 6.135, 5.341], [7.242, 4.876, 5.988], [7.509, 10.094, 11.54], [4.454, 1.824, 9.561], [2.58, 9.099, 12.278], [6.336, 0.711, 5.086], [4.261, 7.991, 10.542], [2.556, 6.011, 10.247], [6.229, 2.314, 7.125], [5.077, 9.504, 12.533], [3.007, 4.233, 12.07], [0.662, 1.818, 6.599], [0.393, 9.435, 5.992], [3.767, 2.085, 8.059], [6.037, 2.273, 5.527], [2.039, 2.406, 6.023], [8.977, 3.139, 7.796], [6.831, 1.205, 8.125], [0.549, 0.915, 9.637], [0.237, 0.528, 5.693], [6.647, 10.227, 7.504], [4.456, 2.57, 5.386], [3.451, 2.866, 6.642], [8.982, 9.766, 10.939], [1.895, 8.942, 5.55], [1.861, 5.252, 11.51], [9.952, 2.892, 6.514], [6.951, 3.549, 5.016], [3.434, 4.455, 6.924], [9.718, 8.455, 5.398], [8.378, 7.651, 5.934], [4.666, 3.115, 10.508], [0.465, 4.623, 11.058], [3.227, 8.516, 6.405], [9.536, 0.524, 10.094], [8.304, 4.226, 11.419], [9.326, 0.204, 17.777], [3.613, 6.975, 6.077], [5.54, 4.354, 12.971], [5.096, 5.567, 10.832], [6.135, 9.835, 6.007], [8.984, 5.981, 9.735], [0.512, 7.299, 8.843], [9.078, 3.579, 18.485], [0.296, 9.447, 7.605], [5.799, 5.492, 6.382], [7.555, 3.648, 17.942], [1.305, 9.891, 9.823], [1.364, 0.12, 21.167], [5.199, 8.874, 20.688], [0.406, 4.372, 14.256], [-0.004, 0.124, 22.64], [9.189, 7.211, 18.159], [9.201, 1.87, 22.267], [1.363, 7.12, 21.166], [9.201, 8.868, 22.27], [2.802, 3.429, 15.33], [4.204, 8.72, 15.129], [7.341, 5.094, 17.25], [1.182, 8.792, 16.998], [5.244, 7.123, 22.646], [7.778, 6.968, 16.71], [8.056, 0.12, 22.695], [5.072, 5.534, 18.464], [2.476, 1.87, 20.883], [-0.071, 5.534, 18.559], [1.1, 3.629, 18.992], [8.636, 1.703, 15.236], [-0.003, 7.123, 22.64], [8.056, 3.62, 22.694], [3.948, 8.868, 22.271], [6.613, 7.12, 21.172], [2.616, 6.456, 15.427], [-0.051, 5.376, 20.682], [4.669, 0.058, 14.527], [7.724, 1.87, 20.883], [3.211, 5.317, 18.489], [6.546, 0.131, 19.063], [5.283, 1.541, 18.153], [1.364, 3.62, 21.166], [5.695, 8.886, 18.58], [8.055, 7.119, 22.696], [5.244, 0.122, 22.644], [7.725, 5.371, 20.882], [7.053, 7.717, 12.635], [2.415, 3.95, 17.25], [7.727, 8.869, 20.884], [5.245, 3.622, 22.646], [3.948, 5.369, 22.272], [2.982, 0.333, 15.808], [0.755, 5.222, 16.852], [3.949, 1.869, 22.272], [1.876, 1.774, 15.024], [9.174, 6.783, 15.471], [-0.051, 8.874, 20.683], [5.198, 5.375, 20.688], [7.134, 2.234, 17.296], [-0.004, 3.621, 22.638], [2.803, 3.621, 22.694], [4.212, 7.054, 13.047], [6.365, 6.642, 15.066], [0.019, 1.818, 18.503], [6.267, 3.708, 19.005], [6.613, 0.119, 21.172], [3.725, 2.6, 17.978], [1.041, 0.149, 19.074], [7.131, 8.944, 16.946], [2.804, 0.12, 22.694], [2.395, 0.532, 11.87], [-0.051, 1.875, 20.681], [2.477, 8.87, 20.88], [0.997, 2.142, 16.797], [9.2, 5.37, 22.268], [6.612, 3.62, 21.172], [5.197, 1.875, 20.688], [3.09, 9.058, 16.815], [1.039, 7.15, 19.1], [2.803, 7.12, 22.693], [0.002, 8.896, 18.518], [2.476, 5.37, 20.881], [4.139, 10.133, 18.173], [0.418, 6.184, 14.425], [7.9, 0.294, 16.056], [6.446, 7.051, 19.024], [9.318, 6.244, 12.876], [7.5, 5.526, 12.927], [4.442, 6.348, 15.025], [4.485, 7.554, 17.455], [5.609, 0.733, 16.179], [1.582, 6.293, 12.702], [6.738, 10.124, 14.118], [0.679, 8.22, 14.23], [9.272, 9.729, 14.888], [3.423, 1.28, 13.443], [4.753, 4.985, 16.479], [7.918, 4.439, 14.312]]}, "run_times": ["melt and quench of 2 cells with the learned potential PET-MAD, 64 runs (160 atoms): 1,976 to 4,891 s each on 4 vCPUs (AMD EPYC, Intel Xeon).", "r²SCAN relaxation, 128 runs (160 atoms): 357 to 4,882 s each on 16 vCPUs (AMD EPYC, Intel Xeon).", "HSE06 single point, 4 runs (160 atoms): 571 to 777 s each on 16 vCPUs (AMD EPYC)."]}